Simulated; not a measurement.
{"formula": "CuPS3", "space_group": "C2/m", "property": "relaxed structure and formation energy", "method": {"name": "r²SCAN", "program": "dft", "known_error": "On compounds other than oxides and halides in our tests, it missed measured formation enthalpies by 0.06 eV per atom and volumes by 1.6% on average. Its competing phases and elements may have used any of our builds. Put on one zero, their energies agreed within 0.13 meV per atom in nine of ten, but about one magnetic run in fifty ended in another state."}, "notes": ["The hull is built from a list of measured and predicted phases of these elements, in the same method. Most of those were relaxed by a learned potential and then loosely by DFT, which in a few left the potential's cell as it was.", "In our tests the cohesive energies of 22 transition metals missed by 0.4 eV per atom on average, and a compound carries its elements' errors in proportion.", "A label such as S1 counts that element's sites, in the structure's order.", "The formation energy is relative to fcc Cu, black P (measured enthalpies usually start from red P or else from white P, which lies higher) and orthorhombic S₈.", "r²SCAN puts Cu's and Ag's filled d levels too high, so such a compound's gap is typically 0.6 to 1.1 eV too narrow, and can close."], "caution": "Some of these results are doubtful; see the notes after them.", "structure": {"cell": {"a": 10.544, "b": 6.463, "c": 7.76, "beta": 125.71}, "sites": [["Cu", "4g", 0, 0.2512, 0], ["P", "4i", 0.3574, 0, 0.2883], ["S", "4h", 0, 0.2598, 0.5], ["S", "4i", 0.1534, 0, 0.2556], ["S", "4i", 0.3476, 0, 0.0188]], "relaxed_in": "r²SCAN", "before_relaxation": {"source": "a calculated one from the Alexandria database", "space_group": "C2/m", "cell": {"a": 10.532, "b": 6.578, "c": 7.999, "beta": 124.95}, "sites": [["Cu", "4g", 0, 0.245, 0], ["P", "4i", 0.3622, 0, 0.2921], ["S", "4h", 0, 0.2626, 0.5], ["S", "4i", 0.1523, 0, 0.2482], ["S", "4i", 0.3611, 0, 0.0361]]}}, "values": {"formation_energy_eV_per_atom": -0.243, "energy_above_hull_meV_per_atom": 65, "cohesive_energy_eV_per_atom": 3.47, "band_gap_eV": 0.83, "gap_is_direct": false, "least_direct_gap_eV": 1.13, "density_g_per_cm3": 2.95, "volume_Å3_per_atom": 21.47, "magnetic_order": "none", "dimensions_of_bonding": 3, "is_polar": false, "nearest_neighbours_Å": {"P–S": 2.01, "Cu–S": 2.33}, "neighbours": {"Cu": "4 S (2 at 2.33 and 2 at 2.34 Å) [CuS₄, with angles of 92, 93, 112 and 126°]", "P": "4 S (1 at 2.01, 1 at 2.03 and 2 at 2.12 Å)", "S1": "2 P at 2.12 Å (86° apart)", "S2": "1 P at 2.01 Å and 2 Cu at 2.33 Å", "S3": "1 P at 2.03 Å and 2 Cu at 2.34 Å"}, "shortest_distances_of_other_pairs_Å": {"Cu–Cu": 3.22}, "lowest_mixture_of_other_formulas": [{"formula": "Cu3PS4", "space_group": "Pmn2_1", "share_of_atoms": 0.533, "formation_energy_eV_per_atom": -0.372, "structure_is_from": "the Materials Project"}, {"formula": "P4S10", "space_group": "P-1", "share_of_atoms": 0.467, "formation_energy_eV_per_atom": -0.221, "structure_is_from": "the Materials Project"}], "energy_above_that_mixture_meV_per_atom": 59}, "measured": ["Measured on CuPS3 (P42/mnm): band gap 2.2 eV (298 K, UV-vis diffuse reflectance)."], "notes_on_the_results": {"notes": ["DFT reaches this structure both by itself and after a learned potential has taken the relaxation's first steps. No distortion of lower symmetry was looked for, except any that an order of spins or orbitals brings, so the crystal may be unstable against one.", "In a separate calculation of its elastic constants at 0 K, a strain lowered the structure's energy, so it came out mechanically unstable. These values are for it undistorted.", "Through its 4 S, Cu shares edges with 2 Cu, and corners with 4 P. Through its 4 S, P shares an edge with 1 P, and corners with 4 Cu.", "The crystal lies 65 meV per atom above another structure of this formula, one from the Materials Project in space group P4_2/mnm. That structure has a formation energy of −0.308 eV per atom and 21.1 Å³ per atom, and is listed with 20 atoms in its primitive cell. On its own mesh of k-points, that structure's gap is 1.4 eV in r²SCAN. The Materials Project or the COD lists a sample in that space group.", "The relaxed crystal is itself among the listed phases, one built by analogy.", "No moments survive from a start with parallel spins.", "The band gap is indirect, from a point near k = (0, 0.67, 0) to the zone-boundary point k = (1, 0, −0.5). The least direct gap lies at the zone-boundary point k = (1, 0, −0.5). Here k is in the reciprocal axes of the conventional cell."]}, "run_times": {"relaxation_and_ground_state": ["The learned potential PET-MAD, first guess at the structure, which DFT may not use (10 atoms): 16 s on 4 vCPUs (AMD EPYC).", "r²SCAN single point, 5 runs (10 atoms): from 15 s (180 k-points) to 18 s (6×6×6 k-mesh) on 4 vCPUs (AMD EPYC), summing to 81 s.", "r²SCAN relaxation (10 atoms, 96 k-points, 7 steps): 9 s on 16 vCPUs (AMD EPYC).", "r²SCAN relaxation (10 atoms, 45 k-points, 7 steps): 12 s on 4 vCPUs (AMD EPYC).", "r²SCAN single point with band energies (10 atoms, 100 k-points, bands at 196 k-points): 10 s on 16 vCPUs (AMD EPYC).", "r²SCAN single point with band energies, 2 runs (10 atoms, 100 k-points): 10 s (bands at 15 k-points) and 12 s (bands at 25 k-points) on 4 vCPUs (AMD EPYC).", "Together these used 14 vCPU-minutes."]}}